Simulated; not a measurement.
{"step": "BHOC(CH3)(CHC(CH3)(O))* → acac* + BH*", "abbreviations": {"acac": "acetylacetonate, C5H7O2"}, "face": "Ir(211)", "about": "Part of a network of reactions for the thermal atomic layer deposition of Ir on itself. The slab was cut from the crystal at rev-vdW-DF2's lattice (a = 3.859 Å), and is 8.5 Å thick, with its lowest 50% of atoms held. It has (111) terraces three atoms wide, between (100) steps. In rev-vdW-DF2's tests of this slab with Cl, CO and an adatom, a finer k-mesh than the energies' moved an energy of adsorption by up to 0.008 eV (0.4%), a wider cell (where the site was the same) by 0.009 eV (0.5%), and more held layers by 0.02 eV (1.2%), where the percentages are of those energies' mean size.", "method": "Plane-wave PAW DFT in our DFT code. rev-vdW-DF2 made the structures and vibrations, from starts that learned potentials proposed, and r²SCAN+rVV10, optB88-vdW and RPBE are single points on those structures. optB88-vdW is close kin to rev-vdW-DF2, so their agreement shows little, and RPBE has no dispersion, so it binds large fragments too weakly. A star marks what is adsorbed. Each fragment is alone in its cell on a clean face, where a film that grows is crowded and rough. Energies are electronic, with no zero-point energy unless they say so. The slab is Ir72, with its lowest 36 atoms held, in a cell of 1.09 nm² by 27.5 Å, with a dipole correction. Its k-mesh is 2×2 shifted for structures and 3×3 shifted for energies, which are extrapolated from a Gaussian smearing of 0.2 eV. Each energy had a search for lower electronic states. rev-vdW-DF2's also tested for a magnet, and the other methods have spin only where it found one. Wavenumbers are with the slab held still, so by the reduced mass the stretch of a bond to one of its atoms is too low, by up to about half where that atom is much the lighter. Reactants and products are each at their lowest found, and apart, from runs that aren't among those timed here. Atoms count as bonded within 1.22 times the sum of their covalent radii plus 0.1 Å, and hollows of different stacking aren't told apart.", "search": "The learned potential PET-MAD began 18 scans and 40 guesses with the bonds half made, and refined the lowest, which it also tried at 24 other places. Another learned potential climbed from 32 copies of the lowest tops. DFT tried 3 of the lowest paths, and a lower one may exist. Moves between sites and conformers are taken to be faster than the step. One calculator jumped between all these structures, which is the likely cause of any warning on its trajectory's energy.", "known_errors": ["Against 15 barriers of small molecules on Ru, Rh, Ir and NiAl, derived from measurements (three are those of functionals that match molecular beams, one of them RPBE), the mean absolute error was 0.41 eV (46% of the mean size) in rev-vdW-DF2, 0.50 (55%) in r²SCAN+rVV10, 0.35 (39%) in optB88-vdW and 0.16 (18%) in RPBE. On average rev-vdW-DF2 put the 7 from the gas 0.56 eV (77%) too low, the 5 splittings on the surface 0.29 eV (31%) too low and the 3 recombinations 0.28 eV (22%) too high. In rev-vdW-DF2, 29 differences between them of over 0.2 eV (0.87 on average) were 58% off, and 86% had the right sign. So rev-vdW-DF2 missed our pass mark (0.2 eV and 25%, with differences under 50% off and 85% right in sign). RPBE met it. Trends between faces are barely tested. No measured case had a halogen, a precursor or a large ligand, or was on Mo or a silicide.", "A random 162 steps were searched again on PET-MAD alone, about three times as hard and from another seed. In rev-vdW-DF2 its top was over 0.1 eV lower (about 14% of a typical barrier) in 24, and that much higher in 11. Only 10 of the lower ones were converged saddles that lead to the products, and those were at most 0.5 eV lower.", "As a test of the program alone, VASP made r²SCAN+rVV10 single points on the same structures for 1099 steps of smaller fragments without spin. Its barriers differed from our DFT code's by a mean 0.004 eV (0.6% of their mean size), and by at most 0.03."], "outcome": "The top is a saddle that was converged on DFT's forces, with a negative curvature along its mode. DFT relaxations from its two sides gave the structures before and after it. Those could stop at 0.05 eV/Å, so either may be a shelf and no true minimum.", "top_above_the_reactants_eV": {"rev-vdW-DF2": 0.84, "r²SCAN+rVV10": 0.81, "optB88-vdW": 0.92, "RPBE": 0.86, "range": "0.11 eV, 13% of their mean size (0.11 eV without RPBE)"}, "reaction_energy_eV": {"rev-vdW-DF2": -0.4, "r²SCAN+rVV10": -0.54, "optB88-vdW": -0.24, "RPBE": -0.52, "range": "0.30 eV, 71% of their mean size (0.30 eV without RPBE)", "signs": "agree"}, "rates": {"about": "By transition-state theory, at kT/h over the highest in free energy of the top and the two sides, with no tunnelling, diffusion or count of equivalent paths. Where two fragments meet, a constant is per site, and is to be multiplied by both coverages. The adsorbate's atoms vibrate harmonically on a rigid slab, with imaginary modes and those under 50 cm⁻¹ raised to that, which understates the entropy of what is loosely bound.", "°C": [200, 300, 400], "forward": {"rev-vdW-DF2_zero_point_change_to_the_top_eV": -0.06, "rev-vdW-DF2_prefactor_over_the_top_at_300_°C_per_s": "3.8e+12", "log10_rate_constant_per_s": {"rev-vdW-DF2": [4.3, 5.8, 6.8], "r²SCAN+rVV10": [4.6, 6.0, 7.0], "optB88-vdW": [3.4, 5.0, 6.2], "RPBE": [4.1, 5.6, 6.7], "range": [1.2, 1.0, 0.8], "range_without_RPBE": [1.2, 1.0, 0.8]}}, "backward": {"rev-vdW-DF2_zero_point_change_to_the_top_eV": 0.01, "rev-vdW-DF2_prefactor_over_the_top_at_300_°C_per_s": "3.6e+12", "log10_rate_constant_per_s": {"rev-vdW-DF2": [-0.8, 1.6, 3.2], "r²SCAN+rVV10": [-2.0, 0.6, 2.4], "optB88-vdW": [0.1, 2.3, 3.8], "RPBE": [-2.3, 0.3, 2.1], "range": [2.4, 2.0, 1.7], "range_without_RPBE": [2.1, 1.7, 1.4]}}}, "in_rev-vdW-DF2": {"apart": {"BHOC(CH3)(CHC(CH3)(O))*": "B to 1 Ir; C to 1 Ir (×2); O to 1 Ir", "BH*": "B to 4 Ir", "acac*": "C to 1 Ir (×2); O to 1 Ir (×2)"}, "along_the_path": {"before": {"eV_against_the_top_on_the_structures_mesh": -0.81, "parting_B1–O3_Å": 1.37, "bonded": "B to 1 Ir; C to 1 Ir (×2); O to 1 Ir"}, "top": {"eV_against_the_top_on_the_structures_mesh": 0.0, "parting_B1–O3_Å": 1.94, "bonded": "B to 2 Ir; O to 1 Ir (×2); C to 1 Ir (×2)"}, "after": {"eV_against_the_top_on_the_structures_mesh": -1.05, "parting_B1–O3_Å": 2.96, "bonded": "B to 4 Ir; O to 1 Ir (×2); C to 1 Ir (×2)"}}, "at_the_top": {"bonds_to_the_slab_Å": {"B1–Ir(s)": [2.07, 2.11], "O3–Ir(s)": [2.14], "C4–Ir(s)": [2.11], "C9–Ir(s)": [2.12], "O16–Ir(s)": [2.09]}, "own_bonds_Å": {"B1–H2": 1.2, "O3–C4": 1.38, "C4–C5": 1.5, "C4–C9": 1.49, "C9–C11": 1.46, "C11–C12": 1.5, "C11–O16": 1.27}, "bader_charge_e": -0.15, "bader_charges_e": {"B1": 1.03, "O3": -0.99, "C4": 0.47, "C5": 0.03, "C9": -0.13, "C11": 0.81, "C12": 0.01, "O16": -1.07}, "work_function_eV": {"clean": 5.53, "with_it": 4.44}, "d_band_centre_of_the_bonded_atoms_when_clean_eV": -1.98, "largest_move_of_a_slab_atom_Å": 0.18, "wavenumbers_cm-1": "310i 37 93 115 124 147 194 217 232 241 300 317 345 374 439 520 548 569 587 626 641 758 829 882 919 941 962 997 1004 1099 1173 1216 1308 1338 1347 1398 1408 1417 1419 1478 2589 2917 2936 2982 3001 3018 3032 3060", "structure_Å": "B1 0.00 0.00 0.77; H2 -0.15 0.78 1.67; O3 0.34 -1.57 1.86; C4 1.43 -2.42 1.81; C5 2.71 -1.78 2.27; H6 2.61 -1.50 3.34; H7 3.57 -2.45 2.15; H8 2.91 -0.86 1.70; C9 1.10 -3.84 2.11; H10 0.08 -3.98 2.48; C11 2.07 -4.76 2.69; C12 1.77 -5.36 4.03; H13 2.66 -5.88 4.42; H14 0.97 -6.11 3.89; H15 1.41 -4.61 4.74; O16 3.15 -5.12 2.12; Ir(s) 0.70 0.00 -1.18; Ir(s) -0.82 -1.81 0.07; Ir(s) 1.32 -3.53 0.02; Ir(s) 3.46 -5.24 0.06"}}, "run_times": ["a search for a fragment's poses with the learned potential PET-MAD (88 atoms): 1,407 s on 16 vCPUs (Intel Xeon).", "a search for a step's saddles with the learned potential PET-MAD (88 atoms): 572 s on 16 vCPUs (AMD EPYC).", "rev-vdW-DF2 search for a saddle and its ends in our DFT code, with the learned potential PET-MAD choosing the steps (88 atoms): 3,873 s on 16 vCPUs (Intel Xeon).", "rev-vdW-DF2 relaxation of a slab in our DFT code (72 atoms): 37 s on 16 vCPUs (AMD EPYC).", "rev-vdW-DF2 single point on a slab in our DFT code, with a search for lower electronic states, 3 runs (72 to 88 atoms): 43 to 958 s each on 16 vCPUs (AMD EPYC, Intel Xeon).", "r²SCAN+rVV10 single point on a slab in our DFT code, with a search for lower electronic states, 2 runs (72 to 88 atoms): 302 to 633 s each on 16 vCPUs (AMD EPYC, Intel Xeon).", "optB88-vdW single point on a slab in our DFT code, with a search for lower electronic states, 2 runs (72 to 88 atoms): 76 to 153 s each on 16 vCPUs (AMD EPYC, Intel Xeon).", "RPBE single point on a slab in our DFT code, with a search for lower electronic states, 2 runs (72 to 88 atoms): 53 to 115 s each on 16 vCPUs (AMD EPYC, Intel Xeon).", "searches for saddles and their ends with a learned potential, and not DFT (88 atoms): 37 s on one shared H100.", "rev-vdW-DF2 force constants of an adsorbate by finite differences in our DFT code, 3 runs (88 atoms): 527 to 2,453 s each on 16 vCPUs (AMD EPYC, Intel Xeon)."]}